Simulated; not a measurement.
{"formula": "FeTe", "space_group": "Cmme", "property": "surface energy and band edges", "of": {"face": "(0 0 1)", "termination": "Te, with 2 Fe at 1.66 Å beneath it as cut"}, "method": {"name": "r²SCAN+rVV10 on a slab, with HSE06 for the band edges that are marked so", "program": "dft", "known_error": "Magnets with a gap are untested, and on ten faces of other crystals ionisation energies were on average 0.8 eV too low in r²SCAN and 0.4 eV off in HSE06, and up to 1.7 and 1.1 too low."}, "notes": ["The slab was started in the crystal's magnetic order, and no other was tried at the face.", "Layers, chains or molecules can stay where the learned potential left them, with forces under the limit, so the outer atoms' moves are unsure.", "The moments are sizes, for each element's outermost atoms, however deep those lie. Each is within a sphere whose radius is about 0.4 of its atom's shortest bond, so a change in that bond at the face changes the value by that alone.", "The cut breaks no bond between nearest neighbours.", "The slab's atoms weren't shaken in DFT, so any distortion that orders the orbitals at the face may have been missed. In our tests with a U on six faces whose ions have a choice of orbitals, shaking lowered two surface energies, by 12 and 23%.", "The slab is bare and stoichiometric. A learned potential (PET-OMat) chose its cut and starting positions, from which r²SCAN+rVV10 relaxed it, with its middle held. A reconstruction may have been missed.", "The values leave out spin–orbit coupling.", "The remaining notes are on the crystal's structure and ground state.", "In square sheets of Fe in tetrahedra, r²SCAN gives moments that are too large, and often a gap. Real crystals with such sheets are mostly metals, with smaller moments or, as in FeSe and LiFeAs, no magnetic order.", "r²SCAN+rVV10 can choose the wrong magnetic order, or give one to a crystal that really has none."], "caution": "The crystal's structure or ground state is in some doubt; see the notes after the results.", "structure": {"cell": {"a": 5.499, "b": 5.883, "c": 6.217}, "sites": [["Fe", "4a", 0.25, 0, 0], ["Te", "4g", 0, 0.25, 0.2675]], "relaxed_in": "r²SCAN+rVV10", "starting_structure": "a calculated one from the Materials Project", "slab": {"atoms": 32, "thickness_A": 24.9, "surface_cell": {"a": 5.5, "b": 5.88, "gamma": 90.0}}}, "values": {"surface_energy_J_per_m2": 0.18, "cleavage_energy_meV_per_A2": 22.5, "ionisation_energy_eV": 4.57, "electron_affinity_eV": 4.11, "ionisation_energy_hse06_eV": 5.16, "electron_affinity_hse06_eV": 4.05, "gap_at_face_eV": 0.46, "tensile_surface_stress_averaged_over_directions_N_per_m": 0.0, "outer_atoms_move_out_from_slab_middle_A": {"Te": 0.0}, "moment_within_spheres_of_topmost_atoms_μB": {"Fe": 3.07}, "their_moment_within_spheres_in_the_crystal_μB": {"Fe": 3.06}}, "ground_state": {"method": "r²SCAN+rVV10", "program": "dft", "energy_above_hull_meV_per_atom": 0, "magnetic_order": "antiferromagnetic"}, "notes_on_the_results": {"notes": ["The remaining notes are on the crystal's structure and ground state.", "The crystal's relaxation began in space group P4/nmm with 4 atoms in the primitive cell, and didn't keep that symmetry.", "Only estimates put some other structures of this formula higher, so one may still be lower. They rest partly on a stored DFT result in the DFT code's r²SCAN, shifted by a fit to the scale of the DFT code's r²SCAN+rVV10, and partly on a structure that a learned potential relaxed, and DFT didn't."]}, "run_times": {"this_property": ["The learned potential PET-OMat, first guess at the structure, which DFT may not use (8 atoms): 9 s on 4 vCPUs (AMD EPYC).", "The learned potential PET-OMat, screening and relaxations of candidate slabs (at most 96 atoms, 12 faces): 2.3 min on 16 vCPUs (Intel Xeon).", "r²SCAN+rVV10 relaxation in a fixed cell, 2 runs (20 k-points, spin-polarised, cell with vacuum, 2 steps): 15 s (24 atoms) and 25 s (32 atoms) on 16 vCPUs (Intel Xeon).", "r²SCAN+rVV10 single point, 2 runs (30 k-points, spin-polarised, cell with vacuum): 21 s (24 atoms) and 25 s (32 atoms) on 16 vCPUs (Intel Xeon).", "r²SCAN+rVV10 single point, 2 runs (spin-polarised): 22 s (8 atoms, 180 k-points) and 22 s (24 atoms, 9 k-points, cell with vacuum) on 4 vCPUs (Intel Xeon).", "r²SCAN+rVV10 single point with band energies (32 atoms, 30 k-points, bands at 28 k-points, spin-polarised, cell with vacuum): 1.9 min on 16 vCPUs (Intel Xeon).", "r²SCAN+rVV10 single point with band energies, 2 runs (8 atoms, bands at 1 k-point, spin-polarised): 14 s (32 k-points) and 23 s (135 k-points) on 4 vCPUs (Intel Xeon).", "HSE06 single point with band energies (8 atoms, 32 k-points, bands at 4 k-points, spin-polarised): 23 s on 16 vCPUs (Intel Xeon).", "HSE06 single point (24 atoms, 9 k-points, spin-polarised, cell with vacuum): 3.9 min on 16 vCPUs (AMD EPYC).", "Together these used 2.7 vCPU-hours."]}}